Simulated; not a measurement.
{"formula": "BaCuFeF7", "space_group": "Cc", "property": "refractive index and optical absorption", "method": {"name": "r²SCAN+U by independent particles, moved to HSE06's gap, without excitons, local fields, phonons or spin–orbit coupling", "program": "dft", "known_error": "We have no test on magnets, and in our tests on 54 other crystals with direct gaps over 1.2 eV, it missed the refractive index measured below the gap by 3% on average."}, "notes": ["The onsets share the error of HSE06's gap. In our tests on 44 magnetic insulators of 3d metals, HSE06 missed the measured gap, mostly an edge of absorption, by 0.7 eV on average, and was usually too wide.", "The remaining notes are on the crystal's structure and ground state.", "A real form can lie above another if it is made at high pressure or temperature. DFT can also misrank two forms, as r²SCAN puts rutile above anatase, and hcp Co above bcc.", "r²SCAN+U can choose the wrong magnetic order, or give one to a crystal that really has none."], "caution": "Some of these results are doubtful; see the notes after them.", "structure": {"cell": {"a": 10.723, "b": 10.044, "c": 5.602, "beta": 119.07}, "sites": [["Ba", "4a", 0, 0.1831, 0], ["Cu", "4a", 0.1891, 0.4039, 0.6271], ["Fe", "4a", 0.3137, 0.1106, 0.8532], ["F", "4a", 0.0093, 0.3182, 0.5206], ["F", "4a", 0.1269, 0.4239, 0.2353], ["F", "4a", 0.1301, 0.046, 0.7508], ["F", "4a", 0.2638, 0.2764, 0.971], ["F", "4a", 0.266, 0.1976, 0.5172], ["F", "4a", 0.3718, 0.4586, 0.7259], ["F", "4a", 0.3728, 0.0463, 0.2291]], "relaxed_in": "r²SCAN+U (U = 2.5 eV on Fe)", "starting_structure": "a calculated one from the Open Quantum Materials Database"}, "values": {"refractive_index_at_long_wavelengths": 1.56, "electronic_permittivity": 2.43, "refractive_index_at_589_nm": 1.57, "refractive_index_at_589_nm_by_polarisation": {"along b": 1.56, "nearly perpendicular to the ab plane": 1.56, "at 10° from a": 1.59}, "birefringence_at_long_wavelengths": 0.025, "birefringence_at_589_nm": 0.027, "abbe_number": 54, "onset_of_direct_absorption_at_1_per_μm_eV": 3.91, "onset_above_band_gap_eV": 0.0, "onset_of_direct_absorption_at_10_per_μm_eV": 5.5, "direct_absorption_at_589_nm_per_μm": 0, "efficiency_of_an_ideal_solar_cell_0.5_μm_thick_by_direct_absorption_percent": 0.1}, "ground_state": {"method": "r²SCAN+U", "program": "dft", "energy_above_hull_meV_per_atom": 11, "magnetic_order": "antiferromagnetic"}, "notes_on_the_results": {"notes": ["Every transition is moved up by 2.49 eV, which makes the least direct gap 3.91 eV, as in HSE06. That is also its band gap.", "The transition across r²SCAN+U's least direct gap is forbidden or nearly so: its Kane energy 2|p|²/m is under 0.01 eV. No transition at that point up to 3.0 eV higher has a mean Kane energy of 1 eV.", "Some polarisation reaches 1 per μm at 3.91 eV, and each has done so by 4.22 eV. But they don't all reach it at once until 5.16 eV.", "Up to 11 eV, the mean ε₂, smoothed, has peaks of 0.41 at 5.5 eV, 1.6 at 8.0 eV, 1.0 at 8.9 eV and 1.2 at 10.3 eV.", "The shift exceeds the gap that it corrects, so the strength of the absorption near the edge is uncertain. Where that absorption is strong, the index is uncertain too, even at long wavelengths. In a magnet one shift for all transitions is crude, and those within an ion's own shell, which colour many such crystals, are missing.", "The remaining notes are on the crystal's structure and ground state.", "The crystal lies 11 meV per atom above another structure of this formula, one from the Materials Project in space group C2.", "The crystal has moments on Cu, which has no U, and in our tests on such compounds the gap in r²SCAN+U was typically a third of HSE06's."]}, "run_times": {"this_property": ["HSE06 single point with band energies (40 atoms, 16 k-points, bands at 4 k-points, spin-polarised): 1.9 min on 32 vCPUs (AMD EPYC).", "r²SCAN+U single point with independent-particle optics, 2 runs (40 atoms, 84 k-points, spin-polarised): 5.0 min (1 k-point for the optics, 91 empty bands) and 41 min (155 empty bands) on 16 vCPUs (AMD EPYC).", "Together these used 13 vCPU-hours."]}}